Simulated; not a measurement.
{"formula": "SrYAuTe3", "space_group": "Cmcm", "property": "spin–orbit splittings at the band edges", "method": {"name": "r²SCAN with spin–orbit coupling", "program": "dft", "known_error": "In our tests on 11 semiconductors with no atom heavier than tellurium, r²SCAN's split-off energies were typically 5% under the measured ones (in Carrier and Wei, arXiv:cond-mat/0403409), while its gaps are usually too narrow, and its spin splittings have had only one test against measurement (Sakano et al., arXiv:1205.3005)."}, "notes": ["The bands, and so the gap, were made self-consistent with spin–orbit coupling, with no atom moved.", "The crystal has an inversion, which with time reversal keeps every level twofold, so no band's spins are split.", "Coordinates of k are in the reciprocal axes of the conventional cell.", "The remaining notes are on the crystal's structure and ground state.", "Without spin–orbit coupling, a narrow gap in r²SCAN+rVV10 of a compound of Sb, Te, Hg or Tl can be too wide as well as too narrow.", "With spin–orbit coupling a gap in r²SCAN+rVV10 is usually too narrow, so it needn't be nearer the real one than the gap without."], "caution": "Some of these results are doubtful; see the notes after them.", "values": {"r²SCAN_gap_without_the_coupling_eV": 0.94, "r²SCAN_gap_with_the_coupling_eV": 0.76, "valence_top_at": "Γ", "conduction_bottom_at": "near k = (0, 0.83, 0)", "valence_spin_splitting_meV": 0, "valence_spin_splitting_coefficient_α_eV_Å": 0, "conduction_spin_splitting_meV": 0, "conduction_spin_splitting_coefficient_α_eV_Å": 0}, "structure": {"cell": {"a": 4.357, "b": 14.628, "c": 11.35}, "sites": [["Sr", "4c", 0, 0.2359, 0.25], ["Y", "4a", 0, 0, 0], ["Au", "4c", 0, 0.5333, 0.25], ["Te", "4c", 0, 0.912, 0.25], ["Te", "8f", 0, 0.3557, 0.5546]], "relaxed_in": "r²SCAN+rVV10", "starting_structure": "a calculated one from the Alexandria database"}, "ground_state": {"method": "r²SCAN+rVV10", "program": "dft", "energy_above_hull_meV_per_atom": 13, "magnetic_order": "none"}, "notes_on_the_results": {"notes": ["Without the coupling, the valence edge at Γ has three levels within 450 meV. With it, the second pair of levels there lies 224 meV lower than the first, and the third 823 meV lower. The closest fit to one threefold level has a split-off energy of 616 meV. That doesn't count as a value, since levels so far apart may be unrelated, and fit by chance.", "Without the coupling, the conduction edge isn't a threefold level that lies clear of the other bands, so it gets no split-off energy."]}, "run_times": {"this_property": ["r²SCAN single point, 2 runs (12 atoms): 12 s (24 k-points) and 22 s (120 k-points) on 4 vCPUs (AMD EPYC).", "r²SCAN single point with band energies (12 atoms, 80 k-points, bands at 71 k-points): 15 s on 16 vCPUs (AMD EPYC).", "r²SCAN single point with band energies, 2 runs (12 atoms, 80 k-points): 19 s (bands at 6 k-points) and 22 s (bands at 16 k-points) on 4 vCPUs (AMD EPYC).", "r²SCAN+SOC single point with band energies (12 atoms, 48 k-points, with a search for the band edges over many further k-points): 20 s on 16 vCPUs (AMD EPYC).", "Together these used 14 vCPU-minutes."]}}